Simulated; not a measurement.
{"material": "rutile TiO₂ with 1 Sr for Ti and 2 Ta for Ti in 16 formula units, in the lowest arrangement found, stress-free", "wanted": "its permittivity, soft modes and gap, as a capacitor's dielectric", "series": ["rutile TiO₂ with 1 Sr for Ti in 16 formula units, made neutral, in the lowest arrangement found, stress-free: what makes it neutral changes", "rutile TiO₂ with 1 M for Ti and 2 Ta for Ti in 16 formula units, in the lowest arrangement found, stress-free: M changes", "rutile TiO₂ with 1 Sr for Ti and 2 M for Ti in 16 formula units, in the lowest arrangement found, stress-free: M changes", "rutile TiO₂ with n times 1 Sr for Ti and 2 Ta for Ti, in the lowest arrangement found, stress-free: the share changes"], "method": "Plane-wave PAW DFT in VASP 6.6.1 (a patched build, r10 and r13), at 0 K and without spin, in a neutral periodic cell, Ti₁₃SrTa₂O₃₂. It has a cutoff of 600 eV, mostly the GW potentials, a correction for Pulay stress, and 8 k-points, moved a quarter of a step off Γ. The learned potential PET-MAD relaxed all 27 distinct arrangements of the added and missing atoms. It then searched for distortions from 201 shaken starts, and PBEsol relaxed its lowest 6 minima and went on from the lowest. The arrangements had two searches, of which the second and longer favoured symmetric ones, and replaced the first only if PBEsol put it 3 meV per formula unit lower. As the cell repeats, its added Sr and Ta atoms form endless rows of sites under 4.7 Å apart. Each functional relaxed the atoms and the lattice itself, and went on downhill wherever a vibration at Γ was unstable, alone or with a strain, whose stiffness was taken from the learned potential. So only distortions with this cell's period were tried. Force constants are by central differences: along all 141 directions in PBEsol, and along the soft and polar ones (25 in r²SCAN+rVV10 and 33 in the LDA) in the others, with PBEsol's between the rest. Optical permittivities and Born charges are by perturbation theory, which VASP doesn't have for meta-GGAs. So each permittivity that is labelled r²SCAN+rVV10 has that functional's structure and forces, but PBEsol's optical part and Born charges on that structure. For fields of 1 MV/cm, the atoms are relaxed at fixed strain under the field's forces on their zero-field Born charges, with the symmetry that the field leaves. Gaps are on a finer mesh through Γ. A hybrid's is for the r²SCAN+rVV10 structure, as PBEsol's gap there plus the hybrid's change from it on a coarse mesh. The dielectric-dependent hybrid is PBE0 with its share of exact exchange set to 1 over PBEsol's mean optical permittivity there.", "definitions": "Permittivities are relative and at fixed strain, for one domain with classical ions at 0 K, and have no part from moving walls, hopping defects or carriers. a, b and c are the conventional axes of the ideal rutile structure, as this cell deforms them. Where it shears them, values along a, b and c are along the three perpendicular directions that lie nearest to them. A mean is a third of the trace. A numerical range is for every force constant being 0.1 eV/Å² stiffer or softer, and a permittivity is given as over a value where a direction that carries a dipole is too flat to resolve. The permittivity between two fields is the change in electric displacement over the change in field, each applied to the relaxed cell. An axis's soft mode is the lowest transverse vibration that gives at least a tenth of the ions' permittivity along it, or else the one that gives most. Where several give about a tenth, a slight change in the forces can change which that is. A negative frequency is an imaginary one. A polar distortion is one that allows a polarisation which the ions on their ideal sites wouldn't, and may be only a dopant's off-centring. Shifts are from the nearest ideal sites, less the anions' mean shift. Their polarisation has no part from the electrons, and includes that of the atoms that move around a dopant or vacancy, which isn't ferroelectricity. Space groups hold within 0.012 Å, and coordinations are Hoppe's effective ones. A cell's framework is the bonds of the cations on Ti's sites, up to 1.3 times each one's mean length. The cell counts as its phase while it keeps most of the ideal framework's bonds, gains few others, and keeps roughly its shape, so it may be tilted, distorted, or rebuilt around a dopant.", "known_errors": ["Against measurements, where the first method is judged by marks that were set beforehand. In these checks alone, a cell with any polar distortion counts as having a 1/ε of 0, since none of the measured crystals is ferroelectric.", "1/ε of rutile, anatase, SnO₂ and GeO₂ at room temperature, in r²SCAN+rVV10, PBEsol and the LDA: 7 values are off by a mean 27%, 31% and 21%, or with signs −23%, −31% and −19% (mark 20%). That misses.", "1/ε of rutile, titanates and BaZrO₃ under 50 K, in r²SCAN+rVV10, PBEsol and the LDA: 6 values are off by a mean 32%, 49% and 31%, or with signs −27%, −49% and −2.7% (mark 20%). That misses.", "1/ε between undoped oxides or their axes, in r²SCAN+rVV10, PBEsol and the LDA: 20 changes are off by 23%, 24% and 26% of their mean size (mark 50%); the sign is right in 20, 20 and 20 of 20 (mark 80%). That passes. Scored again afterwards, with each polar cell's own permittivity: 20 changes are off by 24%, 26% and 26% of their mean size; the sign is right in 20, 19 and 20 of 20.", "1/ε with doping or alloying, in rutile, perovskites and MgO, where Al in rutile has only a sign, in r²SCAN+rVV10, PBEsol and the LDA: 7 changes are off by 132%, 122% and 136% of their mean size (mark 50%); the sign is right in 8, 5 and 7 of 10 (mark 80%). That misses. Scored again afterwards, with each polar cell's own permittivity: 7 changes are off by 62%, 72% and 63% of their mean size; the sign is right in 8, 6 and 7 of 10.", "SrTiO₃'s permittivity between ±1 MV/cm at room temperature, from a fit that is probably extrapolated, and which of two directions in rutile a field lowers more, in r²SCAN+rVV10, PBEsol and the LDA: 1 value is off by 39%, 54% and 17%, or with signs 39%, 54% and 17% (mark 30%); the sign is right in 1, 1 and 1 of 1 (mark 100%). That misses.", "Undoped oxides' soft modes at room temperature, in r²SCAN+rVV10, PBEsol and the LDA: 11 values are off by a mean 17%, 27% and 15%, or with signs −14%, −27% and −9% (mark 15%). That misses.", "Undoped oxides' lattice constants at room temperature, in r²SCAN+rVV10, PBEsol and the LDA: 12 values are off by a mean 0.2%, 0.3% and 1.2%, or with signs −0.2%, −0.3% and −1.2% (mark 0.5%). That passes.", "Undoped oxides' optical permittivity, which for the first method is PBEsol's on its structure, in r²SCAN+rVV10, PBEsol and the LDA: 7 values are off by a mean 15%, 16% and 15%, or with signs 15%, 16% and 15% (mark 10%). That misses.", "Undoped oxides' gaps, mostly optical ones, in HSE06, the dielectric-dependent hybrid, r²SCAN+rVV10, PBEsol and the LDA: 18 values are off by a mean 8%, 6%, 29%, 42% and 40%, or with signs −2.6%, 3.0%, −29%, −42% and −40% (mark 10%); 11 changes are off by 38%, 20%, 38%, 48% and 43% of their mean size (mark 50%); the sign is right in 10, 11, 10, 9 and 10 of 11 (mark 80%). That passes.", "Undoped rutile TiO₂ is much too soft here. Its permittivity in r²SCAN+rVV10 is about 270 along a and 440 along c, against a measured 90 and 167 at room temperature, and 115 and 251 at 4 K (Samara and Peercy). So it probably turns polar too readily with strain or dopants. In PBEsol even the stress-free crystal distorts, by its vibration at (½, ½, ¼), which the real one doesn't.", "A ferroelectric cell's permittivity is that of one frozen domain. So a dopant or strain that makes it more polar can lower it here, and yet raise it at room temperature, by bringing the Curie point nearer. No such permittivity has a check against measurements.", "A finer k-mesh moved a soft mode's force constant by up to 0.1 eV/Å² in rutile, anatase and SrTiO₃, which is about 3% of a permittivity of 100, and 30% of one of 1,000. Equivalent axes can differ by as much. Four cases were repeated whole on finer meshes, which moved their gaps by under 1%.", "In the first 63 repeats in Quantum ESPRESSO, with other potentials, PBEsol's 1/ε differed by a median 3%. Soft crystals differed more: KTaO₃'s permittivity was about 330 here and 2,500 there, and BaO's 109 and 75.", "A doped cell is one arrangement, and not an average over them. So the arrangement, and the cell's shape, can decide the sign of a change, and of a trend with the share.", "The learned potential slightly favours polar forms. Of the first 135 cells that were searched again from another seed, two ended lower, by 1 and 4 meV per formula unit. "], "doubts": ["Some of these results are doubtful; see the notes after them."], "static_permittivity_along_a_b_c": {"r²SCAN+rVV10": [120, 130, 181], "PBEsol": [127, 134, 198], "LDA": [170, 191, 225]}, "mean_static_permittivity": {"r²SCAN+rVV10": 144, "PBEsol": 153, "LDA": 195}, "principal_static_permittivities": {"r²SCAN+rVV10": [117, 130, 184], "PBEsol": [106, 133, 220], "LDA": [111, 225, 250]}, "optical_permittivity_along_a_b_c": {"PBEsol on the r²SCAN+rVV10 structure": [6.67, 6.69, 7.7], "PBEsol": [6.57, 6.6, 7.58], "LDA": [6.85, 6.85, 7.86]}, "along c (the most polarisable axis in PBEsol)": {"static_permittivity's_numerical_range": {"r²SCAN+rVV10": [170, 194], "PBEsol": [183, 218], "LDA": [209, 245]}, "permittivity_between_fields_of_±1_MV_per_cm": {"r²SCAN+rVV10": 281, "PBEsol": 246, "LDA": 260}, "polarisation_gained_in_each_field_uC_per_cm2": {"r²SCAN+rVV10": [34.24, 15.26], "PBEsol": [26.8, 16.57], "LDA": [29.42, 16.38]}, "energy_stored_in_each_field_J_per_cm3": {"r²SCAN+rVV10": [22.78, 7.52], "PBEsol": [15.96, 7.95], "LDA": [16.94, 7.49]}}, "soft_mode_along_a_b_c_per_cm": {"r²SCAN+rVV10": [145, 66, 78], "PBEsol": [50, 50, 72], "LDA": [45, 45, 71]}, "its_share_of_the_ions'_permittivity": {"r²SCAN+rVV10": [0.14, 0.12, 0.4], "PBEsol": [0.16, 0.11, 0.13], "LDA": [0.13, 0.18, 0.33]}, "the_cell's_lowest_and_highest_optical_vibration_per_cm": {"PBEsol": [46, 846]}, "gap_eV": {"r²SCAN+rVV10": 2.29, "PBEsol": 1.98, "LDA": 1.85, "HSE06": 3.47, "dielectric-dependent hybrid": 3.21}, "dielectric-dependent_hybrid's_share_of_exact_exchange": 0.142, "space_group": {"r²SCAN+rVV10": "P1, with a polar distortion", "PBEsol": "P1, with a polar distortion", "LDA": "P1, with a polar distortion"}, "a_b_c_A": {"r²SCAN+rVV10": [4.646, 4.649, 3.025], "PBEsol": [4.657, 4.661, 3.017], "LDA": [4.608, 4.61, 2.991]}, "angles_deg": {"r²SCAN+rVV10": [90.0, 89.9, 90.6], "PBEsol": [90.2, 89.8, 90.8], "LDA": [90.0, 89.9, 90.4]}, "volume_per_formula_unit_A3": {"r²SCAN+rVV10": 32.66, "PBEsol": 32.74, "LDA": 31.76}, "mean_polar_shift_of_Ti_along_a_b_c_A": {"r²SCAN+rVV10": [-0.048, 0.023, -0.051], "PBEsol": [-0.059, 0.038, -0.07], "LDA": [-0.03, 0.006, -0.037]}, "polarisation_of_the_ions'_shifts_by_formal_charges_uC_per_cm2": {"r²SCAN+rVV10": 12.0, "PBEsol": 15.9, "LDA": 8.3}, "what_explains_them_in_r²SCAN+rVV10": {"by_element": {"Sr": {"mean_bond_A": 2.315, "shortest_bond_A": 2.269, "coordination": 6.0, "largest_shift_A": 0.28, "mean_PBEsol_born_charge_along_a_b_c_e": [2.74, 2.82, 3.01]}, "Ti": {"mean_bond_A": 1.95, "shortest_bond_A": 1.813, "coordination": 5.6, "largest_shift_A": 0.18, "mean_PBEsol_born_charge_along_a_b_c_e": [5.9, 5.89, 7.12]}, "Ta": {"mean_bond_A": 1.98, "shortest_bond_A": 1.903, "coordination": 5.9, "largest_shift_A": 0.09, "mean_PBEsol_born_charge_along_a_b_c_e": [7.53, 7.77, 8.19]}, "O": {"largest_shift_A": 0.48, "mean_PBEsol_born_charge_along_a_b_c_e": [-2.95, -2.97, -3.5]}}, "framework's_bonds": {"ideal": 96, "lost": 0, "new": 0}, "valence_edge": {"over_the_mean_potential_at_the_oxygen_cores_eV": 122.71, "elements'_shares": {"O": 0.98}}, "conduction_edge": {"over_the_mean_potential_at_the_oxygen_cores_eV": 124.99, "elements'_shares": {"Ti": 0.88, "O": 0.06, "Ta": 0.06}}}, "changes": {"from": "rutile TiO₂, stress-free", "1000 over the mean static permittivity": {"r²SCAN+rVV10": 3.9, "PBEsol": 4.4, "LDA": 1.0, "methods_agree_on_the_sign": "yes"}, "the permittivity between fields of ±1 MV/cm along the most polarisable axis": {"r²SCAN+rVV10": -23.0, "PBEsol": -169.0, "LDA": -12.0, "methods_agree_on_the_sign": "yes"}, "the gap, in eV": {"r²SCAN+rVV10": 0.08, "PBEsol": 0.11, "LDA": 0.01, "HSE06": 0.07, "dielectric-dependent hybrid": 0.21, "methods_agree_on_the_sign": "too close to tell"}}, "r²SCAN+rVV10_structure": {"cell_A": [[4.627, 4.622, 6.052], [4.615, 4.625, -6.046], [-4.677, 4.675, -6.055]], "fractional_positions": {"Sr": "0.1024 0.3559 0.9975", "Ti": "0.9924 0.0000 0.0022; 0.1326 0.8711 0.5198; 0.9813 0.5215 0.4778; 0.2436 0.2587 0.4960; 0.6384 0.3664 0.5118; 0.5028 0.0047 0.5153; 0.8858 0.1183 0.5165; 0.2416 0.7393 0.0072; 0.6230 0.8653 0.9968; 0.4997 0.4896 0.0147; 0.8693 0.6311 0.9961; 0.7529 0.2475 0.0176; 0.7482 0.7610 0.4981", "Ta": "0.3824 0.1188 0.9965; 0.3800 0.6229 0.5062", "O": "0.1010 0.0969 0.5026; 0.2256 0.2808 0.6920; 0.4802 0.0213 0.7049; 0.0336 0.4726 0.3043; 0.0822 0.6234 0.9973; 0.3004 0.2102 0.3408; 0.1704 0.1031 0.9962; 0.3708 0.3364 0.9976; 0.6066 0.0929 0.9981; 0.0234 0.9706 0.7955; 0.2721 0.7180 0.8026; 0.1470 0.6635 0.4876; 0.3524 0.8478 0.5042; 0.5195 0.4719 0.7999; 0.2244 0.7692 0.1989; 0.4121 0.3981 0.5073; 0.5985 0.6014 0.4961; 0.7901 0.2312 0.8044; 0.4659 0.5226 0.1930; 0.6591 0.1531 0.5086; 0.8465 0.3514 0.4936; 0.7184 0.2735 0.1985; 0.9800 0.0439 0.1858; 0.7272 0.7802 0.6907; 0.9576 0.5533 0.6539; 0.5304 0.9755 0.3027; 0.4080 0.8930 0.9976; 0.7718 0.7296 0.2904; 0.6470 0.6533 0.9993; 0.8461 0.8522 0.9984; 0.8517 0.4273 0.9963; 0.9038 0.9092 0.4906"}}, "notes_on_the_results": {"doubts": ["In r²SCAN+rVV10 and PBEsol a field of 1 MV/cm polarises it over 50% more than its static permittivity would, so it's probably driven into or near another form, and may not come back.", "In r²SCAN+rVV10, PBEsol and the LDA the cell is polar, so its permittivity may be a frozen ferroelectric's, and far from that at room temperature."]}, "run_times": ["a search with the learned potential PET-MAD, 3 runs (48 atoms): 306 to 413 s each on 16 vCPUs (AMD EPYC).", "a search with the learned potential PET-MAD, 3 runs (48 atoms): 311 to 458 s each on 32 vCPUs (AMD EPYC).", "PBEsol relaxation in VASP, 24 runs (48 atoms): 125 to 1,190 s each on 32 vCPUs (AMD EPYC, Intel Xeon).", "PBEsol forces on displaced atoms in VASP, 30 runs (48 atoms): 1,078 to 3,864 s each on 32 vCPUs (AMD EPYC, Intel Xeon).", "r²SCAN+rVV10 relaxation in VASP, 8 runs (48 atoms): 400 to 1,934 s each on 32 vCPUs (AMD EPYC).", "PBEsol permittivity and Born charges by perturbation theory in VASP, 3 runs (48 atoms): 1,503 to 3,266 s each on 32 vCPUs (AMD EPYC, Intel Xeon).", "r²SCAN+rVV10 forces on displaced atoms in VASP, 19 runs (48 atoms): 998 to 2,189 s each on 32 vCPUs (AMD EPYC, Intel Xeon).", "LDA relaxation in VASP, 6 runs (48 atoms): 251 to 1,246 s each on 32 vCPUs (AMD EPYC, Intel Xeon).", "LDA forces on displaced atoms in VASP, 10 runs (48 atoms): 204 to 2,929 s each on 32 vCPUs (AMD EPYC, Intel Xeon).", "r²SCAN+rVV10 relaxation under constant forces in VASP, 10 runs (48 atoms): 1,242 to 3,515 s each on 32 vCPUs (AMD EPYC, Intel Xeon).", "r²SCAN+rVV10 levels on a fine mesh in VASP (48 atoms): 1,792 s on 32 vCPUs (AMD EPYC).", "PBEsol relaxation under constant forces in VASP, 4 runs (48 atoms): 420 to 1,220 s each on 32 vCPUs (AMD EPYC, Intel Xeon).", "PBEsol levels on a fine mesh in VASP, 5 runs (48 atoms): 652 to 2,186 s each on 32 vCPUs (AMD EPYC, Intel Xeon).", "LDA permittivity and Born charges by perturbation theory in VASP (48 atoms): 2,503 s on 32 vCPUs (AMD EPYC).", "LDA relaxation under constant forces in VASP, 4 runs (48 atoms): 438 to 1,292 s each on 32 vCPUs (AMD EPYC, Intel Xeon).", "LDA levels on a fine mesh in VASP (48 atoms): 1,021 s on 32 vCPUs (AMD EPYC).", "HSE06 single point in VASP, 4 runs (48 atoms): 4,220 to 9,024 s each on 32 vCPUs (AMD EPYC, Intel Xeon).", "dielectric-dependent hybrid single point in VASP (48 atoms): 2,825 s on 32 vCPUs (AMD EPYC)."]}